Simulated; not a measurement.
{"formula": "SrZrO3", "space_group": "Pnma", "property": "point defect", "of": {"defect": "Al on Zr's site"}, "method": {"name": "r²SCAN supercell at one k-point, searched from several starting structures in PBEsol, corrected for its size, and set against HSE06's band edges, with the energies of the states that are stable or nearly so from a larger supercell of 200 atoms", "program": "VASP 6.6.1, with our DFT code for the band edges and the permittivity, and pydefect 0.10.1 for the correction", "known_error": "Twenty-four acceptors' levels were 0.26 eV from measured ones on average, and mostly too deep, and localised holes were up to 0.8 eV too deep; formation energies were 0.5 eV off for Schottky and Frenkel pairs, nearly all in halides, and a like calculation of neutral oxygen vacancies was 0.8 eV off; those tests had no larger supercell, with which 21 acceptors' error fell from 0.22 to 0.16 eV."}, "notes": ["Charges from +3 to −1 were calculated, in a supercell of 80 atoms whose images lie 11.6 Å apart. There, at one mean-value k-point, away from Γ, VASP relaxed 37 defect structures with PBEsol, and then, with r²SCAN, the best at each charge that the defect held. A relaxation stops, often at its first step in the second functional, once it is predicted to gain under 4 meV more in the first or 8 meV in the second, and that gain is counted. One that runs out of steps may have up to 50 meV left. The size correction (after Kumagai and Oba) uses a static permittivity of 33 to 38 by axis.", "The remaining notes are on the crystal's structure and ground state.", "The gap in r²SCAN is typically 20 to 30% too narrow, by our tests."], "caution": "Some of these results are doubtful; see the notes after them.", "structure": {"cell": {"a": 5.839, "b": 8.209, "c": 5.794}, "sites": [["Sr", "4c", 0.0303, 0.25, 0.4933], ["Zr", "4a", 0, 0, 0], ["O", "4c", 0.4814, 0.25, 0.5744], ["O", "8d", 0.2147, 0.5393, 0.7145]], "relaxed_in": "r²SCAN", "starting_structure": "a measured one from the Crystallography Open Database"}, "values": {"host_band_gap_eV": 5.31, "stable_charges": [2, 0, -1], "further_charges_may_be_stable": true, "transition_levels": [{"charges": "+2/0", "above_valence_band_eV": 0.93, "below_conduction_band_eV": 4.38}, {"charges": "0/-1", "above_valence_band_eV": 1.14, "below_conduction_band_eV": 4.18, "kind": "hole localised at the defect"}], "formation_energy_with_fermi_level_at_valence_band_top_eV": {"+2": -0.14, "+1": 0.87, "0": 1.73, "-1": 2.86}, "formation_energy_with_fermi_level_in_mid_gap_eV": 0.21, "growth_for_these_energies": {"favours_the_defect": "most", "chemical_potentials_from_elements_at_0_K_eV": {"Al": -7.05, "Zr": -9.79}, "in_equilibrium_with": ["O₂ gas at 1000 K and 1 bar", "solid Sr₃Al₄O₉ (structure by analogy)", "solid Sr₁₀Al₆O₁₉ from the Materials Project"]}, "unpaired_electrons": {"+2": 1, "0": 1, "-1": 0}, "capture_of_a_carrier": {"charge_before": 0, "captures": "electron", "zero_phonon_line_eV": 4.18, "relaxation_energy_eV": 1.21, "mean_phonon_energy_meV": 54, "huang_rhys_factor": 22.3, "classical_barrier_to_nonradiative_capture_eV": 1.81, "emission_peak_if_radiative_eV": 2.96, "emission_width_at_300_K_eV": 0.68}}, "ground_state": {"method": "r²SCAN", "program": "our DFT code", "energy_above_hull_meV_per_atom": 0, "magnetic_order": "none"}, "notes_on_the_results": {"notes": ["Aligned by the mean electrostatic potential, HSE06's valence-band top lies 0.74 eV below r²SCAN's, and its conduction-band bottom 0.29 eV above r²SCAN's, whose gap is 4.28 eV with the supercell's settings. Unless it is said below, a deep level stays put while those edges move, so its depth changes by that edge's shift.", "With r²SCAN, VASP also relaxed the states that are stable or nearly so in a larger supercell, of 200 atoms whose images lie 15.4 Å apart, and corrected them likewise. That changed their energies by +0.07 eV at +2, 0.00 eV at +1, −0.03 eV at 0, −0.03 eV at 0 with the hole trapped and −0.06 eV at −1. The results include those changes, while the structures, the relaxation that follows a capture and any other state's energy are the first cell's. Counting from the valence-band top, the first cell alone gave (+2/0) at 0.98 eV; (0/−1) at 1.16 eV.", "The level (+2/0) takes more than one electron at once, but there the charge +1 lies 0.07 eV higher, so near that a negative U isn't shown. At the level (0/−1) the hole is localised on a single O (one with 1 Al, 4 Sr and 1 Zr neighbours). Its energy is taken from the orbital that it empties, in the distorted cell with that orbital filled, since r²SCAN would spread it out, and moves with the valence-band top from r²SCAN to HSE06.", "At a charge of −1, it has 6 O at 2.00 Å, where Zr had 6 O at 2.10 Å. At a charge of +2, with one unpaired electron and 78% of the atoms' spin on two O, it has 5 O at 1.77 to 2.04 Å, where Zr had 6 O at 2.10 Å (of which 1 O is now 2.42 Å away), and lies 0.5 Å off the site, and one O atom has moved 1.5 Å off its site, and two O have formed a bond of 1.44 Å. At a charge of 0 the defect has the localised hole. 68% of its orbital is on one O, with 13% on another O nearby. The first O's bond to Al, of 2.00 Å, shortens by 0.05 Å, its bond to Zr, of 2.10 Å, lengthens by 0.28 Å, and its 4 bonds to Sr, of 2.56 to 3.04 Å, lengthen by between 0.05 and 0.08 Å.", "At a charge of +1 it or the atoms near it can rearrange, but the best such structure that was found misses being stable by 0.07 eV where it comes nearest: it has 6 O at 1.82 to 2.09 Å, where Zr had 6 O at 2.10 Å, and lies 0.3 Å off the site, and one O atom has moved 1.0 Å off its site, and two O have formed a bond of 1.54 Å.", "At a charge of 0 the defect can capture an electron from the conduction-band bottom, which frees 4.18 eV. The atoms then move, by 2.5 amu^½ Å in mass-weighted distance, and give 1.21 eV to phonons, so the emission peaks at 2.96 eV. Of that relaxation, 0.39 eV is the correction for the cell's size, mostly for the ions' polarisation beyond it. The motion and its forces are only those within the cell. By the forces that set off that motion, the phonons' mean energy is 54 meV, and so the Huang–Rhys factor is 22. That makes the band 0.60 eV wide at half its height in the cold, and 0.68 eV at 300 K. The two states' parabolas cross 1.8 eV up, which is the classical barrier to capture without light. Any error in HSE06's gap passes into these energies. Stiff modes rule the phonons' mean energy, so the Huang–Rhys factor is a lower bound. In our tests in GaN, this method's emission peaks were 0.15 to 0.9 eV too low.", "By this method a hole also traps itself in the perfect crystal, by 0.58 eV, so no more than the rest of its depth binds it to the defect.", "With the Fermi level at the valence-band top, the formation energy is 0.88 eV at a charge of +3. By these runs that charge is never stable, and in a larger cell the defect may not keep it.", "O₂ is taken as no richer than at 1000 K and 1 bar, and all else is at 0 K. With the Fermi level less than 0.07 eV above the valence-band top, or less than 2.45 eV below the conduction-band bottom, its energy is below zero, so it would form until it had pushed the Fermi level back.", "Only the nearest neighbours are listed, so longer bonds may be left out. HSE06 often makes so wide a gap too narrow, by a few tenths of an eV or, in the widest, by over 2 eV, so levels may lie further from one edge or both than is given, and one just inside the true gap may be missed. The edges' error also passes into the formation energies of charged states, and of those with a shallow or localised carrier."]}, "run_times": {"this_property": ["Our DFT code, r²SCAN single point (20 atoms, 36 k-points): 6 s on 4 vCPUs (Intel Xeon 6975P-C).", "Our DFT code, HSE06 single point with band energies (20 atoms, 24 k-points, bands at 7 k-points): 3.4 min on 16 vCPUs (Intel Xeon).", "Our DFT code, r²SCAN single point with band energies (20 atoms, 64 k-points, bands at 4 k-points): 8 s on 4 vCPUs (AMD EPYC 9R45).", "Our DFT code, r²SCAN DFPT Γ-point phonons, permittivity and Born charges with their ground state (20 atoms, 36 k-points, further k-points of its own for the field's response): 36 s on 16 vCPUs (Intel Xeon).", "pydefect, finite-size charge corrections, 49 runs: 2 to 3 s each on 4 vCPUs, summing to 1.8 min.", "Its runs, timed or not, include those on the perfect crystal, and any on an element, but not those behind its hull of competing phases."]}}